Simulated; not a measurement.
{"formula": "RbHg2TiBr8", "space_group": "P-1", "property": "Bader charges", "method": {"name": "r²SCAN+U+rVV10 (U = 1.4 eV on Ti), with Bader's analysis of the density", "program": "our DFT code", "known_error": "In our tests on over 100 crystals, our DFT code's and VASP's mean charges of an element differed by 0.01 e in the median, and by about 0.3 e at most, in perchlorates, where our DFT code's match a calculation with all the electrons."}, "notes": ["Sites are numbered by element in the order of the structure's list, and are given only where an element's atoms differ by 0.05 e or more.", "A Bader charge is not an oxidation state: in a salt it's usually smaller, and in an alloy it also counts how the atoms share the space.", "Our own script averages the atoms' charges, and gives any maximum of the density on a bond between two like atoms of a non-metal or metalloid to those atoms.", "The values leave out spin–orbit coupling.", "The remaining notes are on the crystal's structure and ground state.", "In our tests on five chlorides and bromides, the gap in r²SCAN with a U was up to 1.5 eV too narrow.", "r²SCAN+U+rVV10 can choose the wrong magnetic order, or give one to a crystal that really has none.", "A U can give moments to a compound with one d electron that really has none, as it does the metal SrVO₃, and VO₂, whose ions really pair."], "caution": "The crystal's structure or ground state is in some doubt; see the notes after the results.", "values": {"mean_charges_e": {"Rb": 0.87, "Hg": 0.73, "Ti": 1.8, "Br": -0.52}, "charges_of_unlike_sites_e": {"Br1": -0.58, "Br2": -0.62, "Br3": -0.44, "Br4": -0.43}, "mean_basin_volumes_Å3": {"Rb": 29.9, "Hg": 23.8, "Ti": 10.4, "Br": 36.8}}, "structure": {"cell": {"a": 6.666, "b": 7.024, "c": 8.918, "alpha": 70.37, "beta": 81.19, "gamma": 83.09}, "sites": [["Rb", "1a", 0, 0, 0], ["Hg", "2i", 0.5103, 0.5214, 0.2188], ["Ti", "1g", 0, 0.5, 0.5], ["Br", "2i", 0.0687, 0.5196, 0.7794], ["Br", "2i", 0.1653, 0.8258, 0.3614], ["Br", "2i", 0.3498, 0.2807, 0.4834], ["Br", "2i", 0.4982, 0.7863, 0.9407]], "relaxed_in": "r²SCAN+U+rVV10 (U = 1.4 eV on Ti)", "starting_structure": "a calculated one from the Alexandria database"}, "ground_state": {"method": "r²SCAN+U+rVV10", "program": "our DFT code", "energy_above_hull_meV_per_atom": 49, "magnetic_order": "antiferromagnetic"}, "notes_on_the_results": {"notes": ["The remaining notes are on the crystal's structure and ground state.", "The crystal's relaxation moved far from the starting structure."]}, "run_times": {"this_property": ["Our DFT code, r²SCAN+U+rVV10 single point with Bader charges (24 atoms, 60 k-points, spin-polarised): 2.5 min on 16 vCPUs (Intel Xeon)."]}}